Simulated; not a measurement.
{"formula": "CaPd4P2", "space_group": "Cmmm", "property": "electric field gradients and quadrupole couplings", "method": {"name": "r²SCAN", "program": "dft", "known_error": "In our tests on 74 crystals, 83 quadrupole couplings of various elements lay typically 10% from the measured ones, and within 25% four times in five, though small ones can be far off."}, "notes": ["The gradients are for atoms at rest. Vzz is the tensor's principal value of largest size. A coupling is the size of eQVzz/h, for the isotope's tabulated quadrupole moment Q (Stone, IAEA, INDC(NDS)-0833, 2021). A site's number counts its element's sites in the structure's order."], "caution": "Some of these results are doubtful; see the notes after them.", "structure": {"cell": {"a": 4.116, "b": 13.128, "c": 4.148}, "sites": [["Ca", "2a", 0, 0, 0], ["Pd", "4i", 0, 0.3291, 0], ["Pd", "4j", 0, 0.1756, 0.5], ["P", "4j", 0, 0.416, 0.5]], "relaxed_in": "r²SCAN", "starting_structure": "a calculated one from the Open Quantum Materials Database"}, "values": {"sites": {"Ca": {"Vzz_1e21_V_per_m2": -1.91, "asymmetry": 0.33, "Vzz_axis": "along b", "isotope": "43Ca", "quadrupole_coupling_size_MHz": 1.89, "highest_NQR_line_MHz": 0.399}, "Pd1": {"Vzz_1e21_V_per_m2": null}, "Pd2": {"Vzz_1e21_V_per_m2": null}, "P": {"Vzz_1e21_V_per_m2": 5.04, "asymmetry": 0.01}}}, "ground_state": {"method": "r²SCAN", "program": "dft", "energy_above_hull_meV_per_atom": 31, "magnetic_order": "none"}, "notes_on_the_results": {"notes": ["In 10²¹ V/m², Vzz comes out as +2.28 (asymmetry 0.61) at Pd1 and +3.52 (asymmetry 0.56) at Pd2. That isn't given as a value, since it's what is left of large parts that cancel, on which our codes have disagreed.", "At P, a coarser mesh of k-points may change the gradient by up to a quarter, or by 0.04 × 10²¹ V/m² where it is small.", "The remaining notes are on the crystal's structure and ground state.", "The crystal lies 31 meV per atom above another structure of this formula, one built by analogy with a form of CePt₄P₂, in space group Pnma."]}, "run_times": {"this_property": ["r²SCAN single point with electric field gradients, 2 runs (7 atoms): 10 s (1,728 k-points) and 16 s (3,528 k-points) on 16 vCPUs (AMD EPYC)."]}}